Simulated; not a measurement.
{"formula": "Ti3CuGa2", "space_group": "P4/mmm", "property": "electric field gradients and quadrupole couplings", "method": {"name": "r²SCAN", "program": "dft", "known_error": "In our tests on 74 crystals, none a known magnet or with a U, 83 quadrupole couplings lay typically 10% from the measured ones, but small ones can be far off, and in four salts with nearly degenerate d orbitals Fe's Mössbauer splittings were mostly 1.6 to 3 times too large."}, "notes": ["The gradients are for atoms at rest. Vzz is the tensor's principal value of largest size. A coupling is the size of eQVzz/h, for the isotope's tabulated quadrupole moment Q (Stone, IAEA, INDC(NDS)-0833, 2021). A site's number counts its element's sites in the structure's order.", "The remaining notes are on the crystal's structure and ground state.", "r²SCAN can give a metal moments that are too large, or that the real one lacks, and can choose the wrong order."], "caution": "Some of these results are doubtful; see the notes after them.", "values": {"sites": {"Ti1": {"Vzz_1e21_V_per_m2": 2.99, "asymmetry": 0.05, "isotope": "49Ti", "quadrupole_coupling_size_MHz": 17.9, "highest_NQR_line_MHz": 3.83}, "Ti2": {"Vzz_1e21_V_per_m2": 1.34, "asymmetry": 0.09, "isotope": "49Ti", "quadrupole_coupling_size_MHz": 8.0, "highest_NQR_line_MHz": 1.71}, "Cu": {"Vzz_1e21_V_per_m2": -3.83, "asymmetry": 0.02, "Vzz_axis": "along c", "isotope": "63Cu", "quadrupole_coupling_size_MHz": 20.4, "highest_NQR_line_MHz": 10.2}, "Ga": {"Vzz_1e21_V_per_m2": -8.75, "asymmetry": 0.04, "isotope": "69Ga", "quadrupole_coupling_size_MHz": 36.2, "highest_NQR_line_MHz": 18.1}}}, "structure": {"cell": {"a": 2.787, "c": 11.629}, "sites": [["Ti", "1a", 0, 0, 0], ["Ti", "2g", 0, 0, 0.342], ["Cu", "1d", 0.5, 0.5, 0.5], ["Ga", "2h", 0.5, 0.5, 0.1703]], "relaxed_in": "r²SCAN", "starting_structure": "a calculated one from the Alexandria database"}, "ground_state": {"method": "r²SCAN", "program": "dft", "energy_above_hull_meV_per_atom": 48, "magnetic_order": "antiferromagnetic", "kind_of_order_is_decided_in_this_method": false}, "notes_on_the_results": {"notes": ["By Löwdin's projections, Cu's d orbitals hold 9.64 electrons, and dxy + dx²−y² − (dxz + dyz)/2 − dz² is +0.02, with z along the axis of Vzz. These counts move charge from anions to cations, so they compare only between sites with like neighbours, and to about 0.03 electron. A positive imbalance makes Vzz more positive, but uneven p orbitals, which aren't counted, often outweigh it.", "At Ti1, Ti2 and Ga, a coarser mesh of k-points may change the gradient by up to a quarter, or by 0.04 × 10²¹ V/m² where it is small.", "The gradients are those of the magnetic state, whose order, uneven filling of the orbitals or slight distortion can give a site a gradient or an asymmetry that the structure's symmetry forbids. Where it makes a site's atoms differ, the largest is given. Vzz runs from −3.83 to −3.31 at Cu. An NQR line leaves out the hyperfine field of that order, which would split it.", "The remaining notes are on the crystal's structure and ground state.", "Another structure of this formula, one from Alexandria in space group Cmmm, lies 25 meV per atom below the crystal.", "The magnetic order is undecided, since the lowest states are too close to rank with confidence.", "In its magnetic order, a distortion strains the crystal by up to 0.5% and shifts atoms by up to 0.02 Å, which is averaged out in the structure that is given."]}, "run_times": {"this_property": ["r²SCAN single point with electric field gradients, 2 runs (24 atoms, spin-polarised): 1.9 min (234 k-points) and 2.6 min (512 k-points) on 16 vCPUs (AMD EPYC).", "r²SCAN single point (24 atoms, 512 k-points, spin-polarised): 3.0 min on 16 vCPUs (AMD EPYC).", "Together these used 2.0 vCPU-hours."]}}